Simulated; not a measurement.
{"property": "core-level binding energies and their shifts (XPS)", "surface": "amorphous Al₂O₃ with 7.2 F per nm²", "species": "pyridine (pyridine), adsorbed whole. Its N is bonded to 1 Al of the surface.", "structure_from": "r²SCAN+rVV10 in our DFT code relaxed it, after a search with a learned potential. It's the lowest structure found in which the adsorbate stays whole, and its reactions, which may lead lower, weren't searched for. In that functional it lies at -2.07 eV from the clean slab and the free adsorbate.", "series": ["Core levels after adsorption of pyridine on amorphous Al₂O₃, changing how the surface is ended"], "slab": "The slab was cut from a glass that the learned potential PET-MAD-S 1.6 quenched from the melt, and that r²SCAN+rVV10 relaxed to zero stress. Its lower part is held, and carries three split water molecules. That potential placed the water, and annealed the slab, and r²SCAN+rVV10 then chose among several forms. The top's F atoms took the places of the hydroxyls from four split water molecules. Here its cell has 36 Al, 53 O, 8 F, 11 H, 5 C and N in all, on 1.11 nm², which makes 0.90 of the added species per nm². This is one patch of 1.1 nm² of one glass, whose sites differ from each other and from other patches'. The clean face is metastable, as a rearranged form of a slab of 103 atoms lies about 1.2 eV lower in r²SCAN+rVV10.", "definition": "A binding energy is the energy that takes one electron out of that atom's core shell, with the other electrons relaxed and the nuclei held, as in the main line of an X-ray photoelectron spectrum (XPS). It counts from the clean face's vacuum level, with the substrate's own lines held where they are on the clean face, as spectra are aligned in practice. A measured spectrum counts from the sample's Fermi level, and so lies several eV lower, so it's the distances between the lines here, the substrate's included, that compare with one. A shift is this line less the other, so that a positive one is a higher binding energy. Its initial-state part is the change in the depth of the shell's Kohn–Sham level without a hole, and its final-state part is the rest, which is negative where the hole is better screened. Satellites, multiplets and vibrations are left out.", "method": "Plane-wave PAW DFT in VASP 6.6.1, in r²SCAN, HSE06 and PBEsol, all on that one structure, with a cutoff of 450 eV, real-space projectors, Gaussian smearing of 0.05 eV, the Γ point, and the Coulomb kernel cut off across the vacuum. The PAW files are Al_GW, O, F, H, C and N_GW. Each energy is the difference of two self-consistent total energies, with and without the hole (ΔSCF). The hole is spherical and has no spin, and the rest of the core is frozen. The runs have no spin. The electron leaves the slab. Our own classical correction turns the thin slab, with a hole in every cell, into a thick solid with one hole. It treats the hole as a charge in a layered dielectric (after Komsa and Pasquarello, Phys. Rev. Lett. 110, 095505, 2013), whose permittivity is the slab's own answer to a field in r²SCAN. With a hole the bands' fillings are held, with few or no empty bands, so VASP's warnings of too few bands and of their order are expected. The energy is minimised until a step gains under 3 meV, or for at most 16 steps (twice, if those still gain over 30), in PBEsol from the ground state's orbitals, and then in each other functional from the last one's. That aims at the state which grows out of the ground state, though where the hole pulls an empty level down, electrons can drift into it. Charges are Bader's, from critic2, and count the hole's own. They're only a rough guide to a shift, since a hole makes its atom's basin swell, and the border between two atoms of one element moves easily. So a species' gain of Bader electrons overstates what the hole draws from the slab, most of all where its atom is bonded to the surface. A bond here is a distance within about 0.4 Å of the sum of two covalent radii.", "scale": "The calculation gives only differences, so each functional is made to match one measured line of each element, which no shift depends on: N 1s at 405.52 eV in NH3 gas (as given by Jana and Herbert, 2023); C 1s at 290.84 eV in CH4 gas (as given by Wang and Chong, 2025); Al 2p3/2 at 72.7 eV from the Fermi level in aluminium (as given by Preobrajenski et al., 2021), with HSE06 made to match r²SCAN on AlCl3 gas instead; O 1s at 539.9 eV in H2O gas (as given by Ozaki et al., 2016). ", "known_errors": "Our lab check was on OH, water and small molecules on oxides, half of them on TiO₂. r²SCAN missed 14 measured shifts between two lines of one element in one sample by 0.30 eV on average, or 11% of their mean size (HSE06 by 0.31 eV and PBEsol by 0.29 eV), and by 1.1 at most, and had the right sign in 14 of the 14 of 0.2 eV or more. It missed 4 distances between lines of unlike elements by 0.34 eV on average, or 0.16% (HSE06 by 0.26 eV and PBEsol by 0.53 eV), and by 0.5 at most. That met our own marks. It had no case like this one, with such a species on this sort of substrate, so these values' errors may be larger. The scale of Al is set in a metallic crystal, and carries over to other materials less well. On such scales r²SCAN's binding energies of gases were off from measurements by -0.1 to +0.1 eV for Sn, -1.2 to -0.3 eV for Ti, -1.1 to -0.3 eV for Cr, +0.3 to +0.4 eV for Fe and +0.2 to +0.9 eV for Co (at most 0.3%), and no other element was tested. A distance between such a line and another element's has that error too, and shifts between like compounds should be surer. On the molecules by which we chose the PAW files, r²SCAN's shifts differed on average from those of all-electron PySCF, whose whole core relaxes, by 0.04 eV for N (1%; 8 molecules; 0.02 eV in the final-state part alone), 0.05 eV for C (1%; 10 molecules; 0.03 eV in the final-state part alone), 0.15 eV for Al (6%; 6 molecules; 0.09 eV in the final-state part alone) and 0.03 eV for O (2%; 8 molecules; 0.05 eV in the final-state part alone). In tests on a few insulators and semiconductors, a line moved by 0.03 eV on average and 0.16 at most with the holes twice as far apart, at the same coverage (21 holes, in PBEsol); by 0.03 eV on average and 0.10 at most with a thicker slab (9 holes, in PBEsol); by 0.01 eV on average and 0.08 at most with a finer k-mesh (15 holes, in PBEsol); by 0.03 eV on average and 0.13 at most with a cutoff of 600 eV and exact projectors (9 holes, in r²SCAN). Between our thin slabs of one compound, the distance of the substrate's own lines from each other varies by up to about 0.4 eV (0.7 in SrTiO₃). No shift of a surface species from a free molecule was checked against measurements, and such a one also has the error of the face's vacuum level. The lines are for this coverage, and include the field of the species in the other cells. In three PBEsol tests outside metals, a quarter of the coverage moved a line by 0.14 to 0.37 eV, or 14 to 27% of the species' change to the vacuum level. A line also depends on its structure: bonds 0.02 Å shorter moved one molecule's Hf 4f by 0.22 eV.", "substrate": {"about": "Its own lines are of a hole on one atom near the clean slab's middle, which is only 5 Å under its outermost atoms, moved by their initial-state shifts to the mean of that element's atoms there.", "binding_energy_eV": {"Al 2p3/2": {"r²SCAN": 81.18, "HSE06": 81.2, "PBEsol": 80.92}, "O 1s": {"r²SCAN": 537.72, "HSE06": 537.72, "PBEsol": 537.74}}, "standard_deviation_of_those_atoms'_levels_in_r²SCAN_eV": {"Al": 0.41, "O": 0.36}, "electronic_permittivity_in_the_slab's_middle_in_r²SCAN": 2.7, "change_of_the_vacuum_level_from_the_clean_face's_in_r²SCAN_eV": -1.62}, "lines": [{"line": "N 1s", "atom": "N1", "which_is": "N in pyridine, bonded to 2 C, and to Al of the surface", "atoms_like_it_with_itself": 1, "bond_lengths_ang": {"C": [1.34, 1.35], "surface Al": [1.99]}, "height_over_the_clean_face's_outermost_heavy_atom_ang": 0.2, "binding_energy_eV": {"r²SCAN": 406.74, "HSE06": 406.82, "PBEsol": 406.79}, "shifts": [{"from": "free pyridine's N bonded to 2 C", "eV": {"r²SCAN": 2.16, "HSE06": 2.2, "PBEsol": 2.11}, "initial-state_part_in_r²SCAN_eV": 3.11, "final-state_part_in_r²SCAN_eV": -0.95}], "in_r²SCAN": {"bader_charge_without_and_with_the_hole_e": [-1.47, -1.27], "species'_gain_of_bader_electrons_with_the_hole": 0.1, "correction_for_the_hole's_images_already_included_eV": 3.17}}, {"line": "C 1s", "atom": "C2", "which_is": "C in pyridine, bonded to H, N and C", "atoms_like_it_with_itself": 2, "bond_lengths_ang": {"H": [1.08], "N": [1.35], "C": [1.38]}, "height_over_the_clean_face's_outermost_heavy_atom_ang": 0.8, "binding_energy_eV": {"r²SCAN": 292.69, "HSE06": 292.79, "PBEsol": 292.67}, "shifts": [{"from": "free pyridine's C bonded to H, N and C", "eV": {"r²SCAN": 1.35, "HSE06": 1.4, "PBEsol": 1.28}, "initial-state_part_in_r²SCAN_eV": 2.22, "final-state_part_in_r²SCAN_eV": -0.87}], "in_r²SCAN": {"bader_charge_without_and_with_the_hole_e": [0.42, -0.69], "species'_gain_of_bader_electrons_with_the_hole": 0.09, "range_of_the_like_atoms'_initial-state_shifts_from_this_one_eV": [0.0, 0.11], "correction_for_the_hole's_images_already_included_eV": 3.2}}, {"line": "C 1s", "atom": "C3", "which_is": "C in pyridine, bonded to H and 2 C", "atoms_like_it_with_itself": 3, "bond_lengths_ang": {"H": [1.08], "C": [1.38, 1.39]}, "height_over_the_clean_face's_outermost_heavy_atom_ang": 2.2, "binding_energy_eV": {"r²SCAN": 292.05, "HSE06": 292.11, "PBEsol": 292.08}, "shifts": [{"from": "free pyridine's C bonded to H and 2 C (the one at 290.70 eV in r²SCAN, 1.39 and 1.39 Å from its heavy neighbours)", "eV": {"r²SCAN": 1.34, "HSE06": 1.37, "PBEsol": 1.27}, "initial-state_part_in_r²SCAN_eV": 2.08, "final-state_part_in_r²SCAN_eV": -0.74}], "in_r²SCAN": {"bader_charge_without_and_with_the_hole_e": [-0.05, -1.24], "species'_gain_of_bader_electrons_with_the_hole": 0.08, "range_of_the_like_atoms'_initial-state_shifts_from_this_one_eV": [-0.05, 0.33], "correction_for_the_hole's_images_already_included_eV": 3.25}}, {"line": "Al 2p3/2", "atom": "Al4", "which_is": "surface Al bonded to F and 4 O, and to N of the species", "atoms_like_it_with_itself": 1, "bond_lengths_ang": {"F": [1.83], "O": [1.84, 1.89, 1.94, 2.16], "species N": [1.99]}, "height_over_the_clean_face's_outermost_heavy_atom_ang": -1.7, "binding_energy_eV": {"r²SCAN": 81.52, "HSE06": 81.52, "PBEsol": 81.21}, "shifts": [{"from": "the substrate's own line", "eV": {"r²SCAN": 0.34, "HSE06": 0.32, "PBEsol": 0.29}, "initial-state_part_in_r²SCAN_eV": 0.34, "final-state_part_in_r²SCAN_eV": 0.0}], "in_r²SCAN": {"bader_charge_without_and_with_the_hole_e": [2.52, 2.95], "correction_for_the_hole's_images_already_included_eV": 2.85}}], "agreement_of_the_functionals": {"shifts_whose_sign_they_agree_on": 4, "shifts_whose_sign_they_disagree_on": 0, "their_mean_span": "0.09 eV, or 7% of the shifts' mean size"}, "clean_face's_top_atoms'_binding_energies_in_r²SCAN_eV": ["Al bonded to 2 F and 2 O, 1.0 Å deep: 81.18", "Al bonded to 2 F and 2 O, 2.4 Å deep: 81.94", "Al bonded to 2 F and 3 O, 1.5 Å deep: 81.08", "Al bonded to F and 4 O, 2.0 Å deep: 82.10", "Al bonded to 4 O and 2 F, 2.7 Å deep: 81.97", "Al bonded to 4 O, 2.9 Å deep: 80.53", "Al bonded to 4 O, 2.7 Å deep: 81.53"], "structure": {"about": "In Å, with z along the outward normal. The atoms with lines are numbered, and the rest of the species and the slab's nearest atoms follow.", "cell_ang": [[10.363, 0.0, 0.0], [-0.074, 10.699, 0.0], [0.0, 0.0, 26.0]], "atoms": ["N1 0.00 0.00 0.00", "C2 0.02 1.19 0.62", "C3 -0.82 -1.03 1.99", "Al4 0.52 -0.13 -1.91", "C -0.80 0.20 2.64", "C -0.38 1.33 1.94", "C -0.41 -1.09 0.67", "H -1.12 0.28 3.67", "H -0.36 2.30 2.40", "H 0.36 2.05 0.05", "H -0.41 -2.02 0.12", "H -1.14 -1.93 2.49", "F 1.91 0.98 -1.49", "O -0.96 -1.13 -2.34", "O 1.59 -1.68 -1.93", "O -0.64 1.29 -2.52", "O 1.49 0.14 -3.82", "F 1.02 4.16 -0.53", "F 1.17 -3.93 -0.18", "Al -1.97 0.19 -2.97", "Al 2.41 -1.49 -3.62", "Al 2.84 1.18 -3.01", "Al -0.50 -2.60 -3.15", "O -0.32 -4.09 -2.25", "Al 2.30 -3.15 -1.21", "Al -0.07 2.71 -3.40", "O 0.92 -2.54 -4.23", "O 3.79 -0.35 -2.87", "O 1.72 2.75 -3.40"]}, "run_times": ["the ground state of a slab in VASP, in PBEsol and then r²SCAN and then HSE06, with its answer to a field (114 atoms): 774 s on 16 vCPUs (Intel Xeon).", "a core hole of a slab in VASP, in PBEsol and then r²SCAN and then HSE06, 4 runs (114 atoms): 417 to 937 s each on 16 vCPUs (AMD EPYC, Intel Xeon)."]}